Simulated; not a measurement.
{"material": "amorphous CaO on Si₃Ge", "family": "amorphous insulators on silicon, germanium and other cubic channels", "design": {"channel": "Si3Ge", "host": "Ca", "guest": null, "share": 0.1, "nitrogen": 0}, "what": "one periodic stack of amorphous CaO and Si₃Ge(001), with two interfaces", "formula": "Ca63Ge24O79Si64", "method": "A stack is periodic, with two abrupt interfaces on Si₃Ge(001), and has no native oxide, interlayer, hydrogen or fixed charge. The insulator has just enough extra anions to take the electrons of the faces' cut bonds. The channel is an unstrained, ordered cell of eight atoms, and not a random alloy. The insulator was melted and quenched between the faces by the learned potential PET-MAD, with every mass set to 25 u, under restraints that keep the channel whole, its back bonds free of anions, the anions apart and the film unpolarised. Then r²SCAN relaxed it for up to about eight steps at one k-point, with the channel's inner planes held, and lined up the two sides by the potentials at their atoms. The insulator's edges are medians over 6 cells of the glass alone, which PET-MAD quenched and r²SCAN relaxed. They are from PBE0 with 1/ε∞ of exact exchange, in one snapshot of PET-MAD's zero-point and 300 K vibrations. The channel's edges are HSE06's at r²SCAN's lattice, with the valence edge raised as spin–orbit coupling raises r²SCAN's. The code is our DFT code, but for the channel's lattice and spin–orbit shift and the glass's ε∞, which are VASP's.", "check_against_measurements": {"summary": "This method failed its check, against internal photoemission from one group on 12 channels and photoemission from seven groups on silicon. Between channels, a change in the insulator's conduction edge over the channel's valence edge was 0.68 eV off (root mean square), where 0.5 was allowed and predicting no change gives 0.70. A change of insulator was 0.69 eV off for electrons, against 0.64, and 0.87 for holes, against 0.92. Without silica, both were about twice as far off as predicting no change. Against internal photoemission, the conduction edges of insulators other than silica lay 0.5 eV too low on silicon, on average, and 0.5 eV too high on germanium. Barriers for holes were 0.7 eV too high on average, and Al₂O₃'s and HfO₂'s on silicon 0.9 to 2.3 eV too high. Nine of the alloy channels weren't compared, SiGe among them. The channel's gap, which the barrier for electrons subtracts, is unchecked, as are the density, the permittivity and the bonds.", "properties": {}}, "caveats": ["The potential feels no long-range field, and it sets where the ions near the interface end up, and so the interface's dipole. Melting eight pairs again in r²SCAN moved their mean barriers by up to 0.7 eV, and the standard errors leave that out.", "A stack has a gap if r²SCAN gives it over 0.3 eV at its one k-point. The others are averaged in, and the mean is unsound if they are the majority.", "By our own rule, a cell is partly crystallised if its cations' strongest Bragg peak is over half a perfect crystal's. Glassy ones have 0.15 to 0.4 of it, and some lie between.", "The hybrid's gaps of these glasses can miss those of real films by about 2 eV either way. Silica's is 9.9 eV against a measured 8.9 (Afanas'ev and Stesmans, 2000)."], "this_stack": {"electron_barrier_ev": 1.392, "hole_barrier_ev": 2.46, "r2scan_gap_at_one_k_point_ev": 1.015}, "mean_of_all_stacks": {"electron_barrier_ev": 1.379, "hole_barrier_ev": 2.473, "percent_with_a_gap": 90.0}, "partly_crystallised": false, "strongest_bragg_peak_of_the_cations": 0.346, "mean_atom_of_the_channel_faces": {"bonds_to_insulator_anions": 2.0, "bonds_to_insulator_cations": 0.0, "bonds_along_the_face": 0.0, "share_with_under_four_bonds": 0.0}, "largest_force_left_ev_angstrom": 0.451, "quench_ps": 13.8, "structure_from_learned_potential": {"lattice_angstrom": [[10.99, 0.0, 0.0], [0.0, 10.99, 0.0], [0.0, 0.0, 35.339]], "sites_fractional": [["Si", 0.9829, 0.9773, 0.3946], ["Si", 0.2928, 0.2659, 0.3881], ["Si", 0.0331, 0.515, 0.3866], ["Si", 0.2515, 0.7118, 0.3888], ["Si", 0.5337, 0.0136, 0.3947], ["Si", 0.7414, 0.2182, 0.3951], ["Si", 0.4954, 0.4714, 0.3938], ["Si", 0.78, 0.7633, 0.3914], ["Ge", 0.1373, 0.366, 0.3496], ["Si", 0.3956, 0.1211, 0.3521], ["Ge", 0.1346, 0.871, 0.3561], ["Si", 0.3919, 0.6125, 0.3504], ["Ge", 0.6341, 0.3631, 0.3545], ["Si", 0.8799, 0.1178, 0.3527], ["Ge", 0.6319, 0.8699, 0.3532], ["Si", 0.8849, 0.6247, 0.3513], ["Si", 0.9993, 0.2466, 0.3123], ["Ge", 0.2547, 0.0018, 0.3138], ["Si", 0.0052, 0.7536, 0.3124], ["Ge", 0.2554, 0.5015, 0.31], ["Si", 0.5059, 0.2504, 0.3116], ["Ge", 0.7517, 0.0, 0.3115], ["Si", 0.5031, 0.75, 0.3122], ["Ge", 0.7522, 0.4994, 0.3132], ["Si", 0.1236, 0.1264, 0.2721], ["Si", 0.3764, 0.3736, 0.2721], ["Si", 0.1236, 0.6264, 0.2721], ["Si", 0.3764, 0.8736, 0.2721], ["Si", 0.6236, 0.1264, 0.2721], ["Si", 0.8764, 0.3736, 0.2721], ["Si", 0.6236, 0.6264, 0.2721], ["Si", 0.8764, 0.8736, 0.2721], ["Si", 0.9986, 0.0014, 0.2341], ["Si", 0.2514, 0.2486, 0.2341], ["Si", 0.9986, 0.5014, 0.2341], ["Si", 0.2514, 0.7486, 0.2341], ["Si", 0.4986, 0.0014, 0.2341], ["Si", 0.7514, 0.2486, 0.2341], ["Si", 0.4986, 0.5014, 0.2341], ["Si", 0.7514, 0.7486, 0.2341], ["Ge", 0.1236, 0.3736, 0.1952], ["Si", 0.3764, 0.1264, 0.1952], ["Ge", 0.1236, 0.8736, 0.1952], ["Si", 0.3764, 0.6264, 0.1952], ["Ge", 0.6236, 0.3736, 0.1952], ["Si", 0.8764, 0.1264, 0.1952], ["Ge", 0.6236, 0.8736, 0.1952], ["Si", 0.8764, 0.6264, 0.1952], ["Si", 0.9986, 0.2486, 0.1555], ["Ge", 0.2514, 0.0014, 0.1555], ["Si", 0.9986, 0.7486, 0.1555], ["Ge", 0.2514, 0.5014, 0.1555], ["Si", 0.4986, 0.2486, 0.1555], ["Ge", 0.7514, 0.0014, 0.1555], ["Si", 0.4986, 0.7486, 0.1555], ["Ge", 0.7514, 0.5014, 0.1555], ["Si", 0.1236, 0.1264, 0.1166], ["Si", 0.3764, 0.3736, 0.1166], ["Si", 0.1236, 0.6264, 0.1166], ["Si", 0.3764, 0.8736, 0.1166], ["Si", 0.6236, 0.1264, 0.1166], ["Si", 0.8764, 0.3736, 0.1166], ["Si", 0.6236, 0.6264, 0.1166], ["Si", 0.8764, 0.8736, 0.1166], ["Si", 0.0005, 0.0007, 0.0803], ["Si", 0.2488, 0.2529, 0.0785], ["Si", 0.9962, 0.5073, 0.0778], ["Si", 0.2528, 0.748, 0.0778], ["Si", 0.5004, 0.001, 0.0777], ["Si", 0.748, 0.2526, 0.0769], ["Si", 0.5046, 0.4963, 0.0772], ["Si", 0.749, 0.7546, 0.079], ["Ge", 0.1257, 0.386, 0.0394], ["Si", 0.3753, 0.128, 0.0405], ["Ge", 0.1149, 0.8686, 0.0407], ["Si", 0.3933, 0.6351, 0.04], ["Ge", 0.6202, 0.3674, 0.0328], ["Si", 0.8884, 0.1343, 0.0426], ["Ge", 0.6309, 0.8809, 0.0381], ["Si", 0.8781, 0.6423, 0.0397], ["Si", 0.0209, 0.24, 0.0023], ["Ge", 0.2267, 0.0147, 0.0038], ["Si", 0.977, 0.7792, 0.9962], ["Ge", 0.2808, 0.4978, 0.0013], ["Si", 0.4623, 0.2566, 0.9944], ["Ge", 0.7797, 0.0035, 0.0016], ["Si", 0.5278, 0.7413, 0.9981], ["Ge", 0.7392, 0.5329, 0.0006], ["Ca", 0.9551, 0.7287, 0.7171], ["Ca", 0.2425, 0.1901, 0.9343], ["O", 0.4704, 0.1845, 0.9548], ["O", 0.1806, 0.3556, 0.9026], ["Ca", 0.2776, 0.1525, 0.6632], ["Ca", 0.524, 0.723, 0.4456], ["O", 0.1072, 0.8357, 0.4878], ["O", 0.9026, 0.9311, 0.7286], ["O", 0.3257, 0.0572, 0.5058], ["Ca", 0.0018, 0.4593, 0.7716], ["O", 0.1646, 0.9638, 0.7887], ["Ca", 0.6098, 0.3724, 0.5268], ["O", 0.5461, 0.7238, 0.6132], ["O", 0.6719, 0.0135, 0.6593], ["O", 0.1616, 0.3627, 0.8103], ["O", 0.1723, 0.5667, 0.5237], ["Ca", 0.4641, 0.2028, 0.7494], ["Ca", 0.1056, 0.6322, 0.4672], ["Ca", 0.063, 0.1191, 0.5948], ["O", 0.4066, 0.3616, 0.5221], ["O", 0.6366, 0.1166, 0.408], ["O", 0.9009, 0.156, 0.5599], ["O", 0.0186, 0.553, 0.8843], ["Ca", 0.0427, 0.4916, 0.9457], ["Ca", 0.1944, 0.169, 0.7794], ["O", 0.4884, 0.9475, 0.4333], ["Ca", 0.2042, 0.6253, 0.7175], ["Ca", 0.3353, 0.4664, 0.7886], ["Ca", 0.3593, 0.9586, 0.5631], ["Ca", 0.2659, 0.7695, 0.9464], ["Ca", 0.2944, 0.9578, 0.839], ["O", 0.8148, 0.3827, 0.514], ["O", 0.6603, 0.1544, 0.7413], ["Ca", 0.8227, 0.5745, 0.5415], ["Ca", 0.8112, 0.97, 0.5644], ["Ca", 0.5722, 0.0476, 0.8237], ["Ca", 0.3667, 0.8597, 0.7554], ["O", 0.0112, 0.0391, 0.4348], ["O", 0.937, 0.9316, 0.6178], ["Ca", 0.5831, 0.1161, 0.6103], ["Ca", 0.702, 0.9501, 0.7412], ["Ca", 0.8567, 0.1849, 0.4972], ["Ca", 0.806, 0.4969, 0.4531], ["Ca", 0.8381, 0.4956, 0.6668], ["Ca", 0.8431, 0.179, 0.7726], ["O", 0.8068, 0.2707, 0.4327], ["Ca", 0.6624, 0.8026, 0.6577], ["O", 0.4013, 0.4937, 0.8479], ["O", 0.9128, 0.5027, 0.6001], ["Ca", 0.0969, 0.7553, 0.5473], ["O", 0.8845, 0.8657, 0.4047], ["O", 0.0863, 0.0884, 0.6631], ["Ca", 0.6083, 0.7683, 0.5552], ["Ca", 0.6618, 0.2623, 0.6839], ["O", 0.8514, 0.269, 0.6577], ["O", 0.2417, 0.9724, 0.9556], ["O", 0.3132, 0.729, 0.4301], ["Ca", 0.2924, 0.2459, 0.4849], ["Ca", 0.8159, 0.5851, 0.8991], ["O", 0.8149, 0.4979, 0.958], ["O", 0.3646, 0.3654, 0.9859], ["O", 0.4637, 0.8131, 0.9641], ["Ca", 0.1416, 0.8932, 0.6355], ["O", 0.7691, 0.9848, 0.8019], ["O", 0.2326, 0.2081, 0.4251], ["O", 0.617, 0.3075, 0.5873], ["O", 0.3961, 0.1674, 0.8098], ["O", 0.8589, 0.3594, 0.8041], ["Ca", 0.5533, 0.9989, 0.9372], ["Ca", 0.0727, 0.6965, 0.8427], ["O", 0.0285, 0.1981, 0.745], ["O", 0.3845, 0.3743, 0.4042], ["O", 0.6084, 0.5635, 0.5445], ["O", 0.825, 0.7671, 0.5601], ["Ca", 0.5784, 0.5172, 0.609], ["O", 0.2305, 0.7766, 0.8822], ["O", 0.7272, 0.0855, 0.9625], ["Ca", 0.3061, 0.8927, 0.4671], ["O", 0.1582, 0.3006, 0.5773], ["O", 0.7748, 0.9903, 0.4992], ["O", 0.9136, 0.6319, 0.4875], ["O", 0.1294, 0.1451, 0.99], ["O", 0.7304, 0.7178, 0.4322], ["Ca", 0.5138, 0.6051, 0.7205], ["O", 0.3692, 0.5048, 0.5992], ["Ca", 0.0878, 0.9338, 0.9003], ["O", 0.0475, 0.7225, 0.9608], ["O", 0.4761, 0.2066, 0.6598], ["Ca", 0.031, 0.2481, 0.4291], ["Ca", 0.3605, 0.3129, 0.5812], ["Ca", 0.4724, 0.9917, 0.6798], ["Ca", 0.0011, 0.3635, 0.8591], ["Ca", 0.751, 0.8572, 0.8532], ["O", 0.3609, 0.6051, 0.6821], ["O", 0.2458, 0.5619, 0.9567], ["O", 0.5543, 0.5227, 0.4322], ["O", 0.994, 0.4614, 0.4275], ["Ca", 0.7038, 0.4419, 0.8342], ["O", 0.3708, 0.6555, 0.7693], ["O", 0.6108, 0.978, 0.8802], ["O", 0.0133, 0.6754, 0.7808], ["Ca", 0.8808, 0.8323, 0.4738], ["Ca", 0.3508, 0.6984, 0.6289], ["O", 0.5466, 0.8289, 0.7144], ["O", 0.0734, 0.2353, 0.4907], ["O", 0.1429, 0.7003, 0.6091], ["Ca", 0.8781, 0.0413, 0.6665], ["O", 0.3454, 0.9717, 0.629], ["Ca", 0.1085, 0.9948, 0.7219], ["Ca", 0.9673, 0.8945, 0.7929], ["Ca", 0.2588, 0.5364, 0.8913], ["O", 0.8844, 0.8877, 0.9823], ["O", 0.5778, 0.987, 0.5615], ["O", 0.7992, 0.3843, 0.8856], ["Ca", 0.053, 0.3885, 0.5306], ["Ca", 0.5678, 0.991, 0.497], ["Ca", 0.4828, 0.6878, 0.8304], ["O", 0.9575, 0.853, 0.8584], ["O", 0.625, 0.6396, 0.983], ["Ca", 0.2978, 0.279, 0.8538], ["O", 0.0084, 0.5042, 0.709], ["O", 0.464, 0.7996, 0.505], ["O", 0.8267, 0.6966, 0.6693], ["O", 0.4374, 0.3982, 0.7388], ["Ca", 0.4031, 0.4072, 0.6741], ["O", 0.1434, 0.8052, 0.6987], ["O", 0.464, 0.8822, 0.8103], ["Ca", 0.777, 0.29, 0.9401], ["Ca", 0.3776, 0.5599, 0.5337], ["Ca", 0.8261, 0.3122, 0.5929], ["O", 0.1529, 0.9556, 0.5651], ["Ca", 0.9248, 0.7244, 0.6151], ["O", 0.6874, 0.6455, 0.8511], ["Ca", 0.0394, 0.2939, 0.6886], ["Ca", 0.1484, 0.4805, 0.6135], ["O", 0.2096, 0.0927, 0.8793], ["O", 0.3258, 0.0658, 0.7233], ["Ca", 0.1108, 0.0334, 0.507], ["O", 0.6282, 0.4689, 0.6728], ["O", 0.2151, 0.3465, 0.66], ["O", 0.9676, 0.2959, 0.9639], ["O", 0.1358, 0.6188, 0.399]]}, "structure_after_r2scan": {"lattice_angstrom": [[10.99, 0.0, 0.0], [0.0, 10.99, 0.0], [0.0, 0.0, 35.339]], "sites_fractional": [["Si", 0.9771, 0.9723, 0.3934], ["Si", 0.2784, 0.2719, 0.3869], ["Si", 0.0185, 0.5134, 0.3848], ["Si", 0.2383, 0.7065, 0.3874], ["Si", 0.5189, 0.0137, 0.3923], ["Si", 0.7304, 0.2137, 0.3923], ["Si", 0.488, 0.4712, 0.3913], ["Si", 0.7691, 0.7662, 0.3896], ["Ge", 0.1272, 0.3684, 0.3482], ["Si", 0.3832, 0.1242, 0.3519], ["Ge", 0.1279, 0.868, 0.3552], ["Si", 0.385, 0.6137, 0.3497], ["Ge", 0.6279, 0.362, 0.3529], ["Si", 0.8756, 0.1147, 0.3522], ["Ge", 0.6227, 0.8715, 0.3519], ["Si", 0.8758, 0.6267, 0.3501], ["Si", 0.9952, 0.2436, 0.3115], ["Ge", 0.2506, 0.9998, 0.3132], ["Si", 0.0013, 0.7512, 0.3116], ["Ge", 0.2523, 0.4999, 0.3093], ["Si", 0.5005, 0.2473, 0.3109], ["Ge", 0.7486, 0.9982, 0.3107], ["Si", 0.4991, 0.7478, 0.3113], ["Ge", 0.7489, 0.4978, 0.3121], ["Si", 0.1236, 0.1264, 0.2721], ["Si", 0.3764, 0.3736, 0.2721], ["Si", 0.1236, 0.6264, 0.2721], ["Si", 0.3764, 0.8736, 0.2721], ["Si", 0.6236, 0.1264, 0.2721], ["Si", 0.8764, 0.3736, 0.2721], ["Si", 0.6236, 0.6264, 0.2721], ["Si", 0.8764, 0.8736, 0.2721], ["Si", 0.9986, 0.0014, 0.2341], ["Si", 0.2514, 0.2486, 0.2341], ["Si", 0.9986, 0.5014, 0.2341], ["Si", 0.2514, 0.7486, 0.2341], ["Si", 0.4986, 0.0014, 0.2341], ["Si", 0.7514, 0.2486, 0.2341], ["Si", 0.4986, 0.5014, 0.2341], ["Si", 0.7514, 0.7486, 0.2341], ["Ge", 0.1236, 0.3736, 0.1952], ["Si", 0.3764, 0.1264, 0.1952], ["Ge", 0.1236, 0.8736, 0.1952], ["Si", 0.3764, 0.6264, 0.1952], ["Ge", 0.6236, 0.3736, 0.1952], ["Si", 0.8764, 0.1264, 0.1952], ["Ge", 0.6236, 0.8736, 0.1952], ["Si", 0.8764, 0.6264, 0.1952], ["Si", 0.9986, 0.2486, 0.1555], ["Ge", 0.2514, 0.0014, 0.1555], ["Si", 0.9986, 0.7486, 0.1555], ["Ge", 0.2514, 0.5014, 0.1555], ["Si", 0.4986, 0.2486, 0.1555], ["Ge", 0.7514, 0.0014, 0.1555], ["Si", 0.4986, 0.7486, 0.1555], ["Ge", 0.7514, 0.5014, 0.1555], ["Si", 0.1236, 0.1264, 0.1166], ["Si", 0.3764, 0.3736, 0.1166], ["Si", 0.1236, 0.6264, 0.1166], ["Si", 0.3764, 0.8736, 0.1166], ["Si", 0.6236, 0.1264, 0.1166], ["Si", 0.8764, 0.3736, 0.1166], ["Si", 0.6236, 0.6264, 0.1166], ["Si", 0.8764, 0.8736, 0.1166], ["Si", 0.0006, 0.9997, 0.0793], ["Si", 0.2481, 0.2536, 0.0783], ["Si", 0.9977, 0.5053, 0.0771], ["Si", 0.2541, 0.7461, 0.0777], ["Si", 0.5007, 0.0014, 0.0773], ["Si", 0.747, 0.2522, 0.0778], ["Si", 0.5006, 0.4997, 0.0787], ["Si", 0.7508, 0.7541, 0.078], ["Ge", 0.1197, 0.3771, 0.0372], ["Si", 0.3835, 0.1388, 0.0406], ["Ge", 0.126, 0.8722, 0.0397], ["Si", 0.3872, 0.6282, 0.0387], ["Ge", 0.6197, 0.3751, 0.037], ["Si", 0.8747, 0.1259, 0.0419], ["Ge", 0.6241, 0.8745, 0.0367], ["Si", 0.8846, 0.6434, 0.0383], ["Si", 0.0108, 0.223, 0.002], ["Ge", 0.2446, 0.0213, 0.0045], ["Si", 0.9861, 0.7866, 0.9958], ["Ge", 0.2724, 0.4914, 0.9996], ["Si", 0.4747, 0.2732, 0.9958], ["Ge", 0.7699, 0.9945, 0.9982], ["Si", 0.5251, 0.7289, 0.9966], ["Ge", 0.7398, 0.5291, 0.0035], ["Ca", 0.885, 0.731, 0.7179], ["Ca", 0.1658, 0.1774, 0.9301], ["O", 0.535, 0.2122, 0.9593], ["O", 0.1383, 0.351, 0.8998], ["Ca", 0.2185, 0.1692, 0.6662], ["Ca", 0.5041, 0.7214, 0.4434], ["O", 0.0689, 0.8233, 0.4865], ["O", 0.8375, 0.9313, 0.7299], ["O", 0.2778, 0.0496, 0.5039], ["Ca", 0.9372, 0.471, 0.7734], ["O", 0.1013, 0.9587, 0.7901], ["Ca", 0.5605, 0.3637, 0.5275], ["O", 0.483, 0.7305, 0.6105], ["O", 0.6105, 0.0182, 0.6603], ["O", 0.1066, 0.3755, 0.8099], ["O", 0.1289, 0.5588, 0.5234], ["Ca", 0.4058, 0.2188, 0.7499], ["Ca", 0.067, 0.6229, 0.4664], ["Ca", 0.0172, 0.1194, 0.5941], ["O", 0.3595, 0.3505, 0.5227], ["O", 0.6245, 0.1141, 0.4049], ["O", 0.8525, 0.1596, 0.5603], ["O", 0.9725, 0.5497, 0.8875], ["Ca", 0.0179, 0.4646, 0.9459], ["Ca", 0.1366, 0.1634, 0.7807], ["O", 0.4673, 0.9498, 0.4304], ["Ca", 0.1385, 0.625, 0.7095], ["Ca", 0.2717, 0.4959, 0.7887], ["Ca", 0.3139, 0.9672, 0.5611], ["Ca", 0.2583, 0.7816, 0.9439], ["Ca", 0.2197, 0.9445, 0.8443], ["O", 0.7608, 0.3781, 0.5106], ["O", 0.6021, 0.1559, 0.7457], ["Ca", 0.7692, 0.5667, 0.5395], ["Ca", 0.7648, 0.9699, 0.5624], ["Ca", 0.5018, 0.0333, 0.8261], ["Ca", 0.2832, 0.8699, 0.7594], ["O", 0.0145, 0.035, 0.4327], ["O", 0.8755, 0.9266, 0.6175], ["Ca", 0.5227, 0.1067, 0.6094], ["Ca", 0.6408, 0.952, 0.7447], ["Ca", 0.8182, 0.1863, 0.4963], ["Ca", 0.7724, 0.4844, 0.4506], ["Ca", 0.7749, 0.4969, 0.6671], ["Ca", 0.7818, 0.182, 0.7774], ["O", 0.7906, 0.2668, 0.4307], ["Ca", 0.5936, 0.8059, 0.6588], ["O", 0.3537, 0.4997, 0.8477], ["O", 0.8469, 0.5005, 0.5993], ["Ca", 0.0487, 0.7456, 0.5465], ["O", 0.8748, 0.8653, 0.4042], ["O", 0.0313, 0.0872, 0.662], ["Ca", 0.5593, 0.7655, 0.5533], ["Ca", 0.6102, 0.259, 0.6872], ["O", 0.798, 0.2661, 0.6587], ["O", 0.2895, 0.993, 0.9572], ["O", 0.299, 0.7265, 0.4285], ["Ca", 0.2473, 0.2388, 0.4856], ["Ca", 0.7688, 0.5751, 0.9065], ["O", 0.8093, 0.4731, 0.9621], ["O", 0.3678, 0.3677, 0.9823], ["O", 0.4593, 0.7933, 0.9615], ["Ca", 0.0683, 0.8888, 0.6353], ["O", 0.7061, 0.9793, 0.8062], ["O", 0.2125, 0.2226, 0.4242], ["O", 0.5561, 0.3016, 0.5885], ["O", 0.334, 0.1641, 0.8117], ["O", 0.7996, 0.3662, 0.8069], ["Ca", 0.5161, 0.9971, 0.9407], ["Ca", 0.0164, 0.6898, 0.8439], ["O", 0.9647, 0.1927, 0.747], ["O", 0.3751, 0.3774, 0.4012], ["O", 0.5555, 0.5571, 0.5445], ["O", 0.7777, 0.7641, 0.555], ["Ca", 0.5237, 0.5137, 0.6089], ["O", 0.2214, 0.7506, 0.8795], ["O", 0.7273, 0.0504, 0.9538], ["Ca", 0.2758, 0.8886, 0.4647], ["O", 0.1068, 0.3006, 0.5791], ["O", 0.7463, 0.9894, 0.4967], ["O", 0.8767, 0.6172, 0.4875], ["O", 0.1177, 0.1236, 0.9915], ["O", 0.7113, 0.7214, 0.4293], ["Ca", 0.4377, 0.6321, 0.7248], ["O", 0.3156, 0.4953, 0.5981], ["Ca", 0.9954, 0.9168, 0.911], ["O", 0.0524, 0.7562, 0.9563], ["O", 0.4159, 0.2166, 0.6805], ["Ca", 0.0075, 0.2454, 0.4279], ["Ca", 0.3111, 0.2983, 0.5819], ["Ca", 0.415, 0.0109, 0.6846], ["Ca", 0.9469, 0.365, 0.8593], ["Ca", 0.697, 0.8496, 0.8582], ["O", 0.3091, 0.6142, 0.6788], ["O", 0.2194, 0.5586, 0.9571], ["O", 0.5484, 0.5197, 0.4299], ["O", 0.9708, 0.4603, 0.4249], ["Ca", 0.6439, 0.4471, 0.8396], ["O", 0.2677, 0.6674, 0.7589], ["O", 0.5345, 0.9473, 0.8817], ["O", 0.9344, 0.6808, 0.7845], ["Ca", 0.8418, 0.8177, 0.4753], ["Ca", 0.2918, 0.6825, 0.6237], ["O", 0.4842, 0.8399, 0.7158], ["O", 0.0321, 0.2311, 0.4905], ["O", 0.0821, 0.6937, 0.6092], ["Ca", 0.818, 0.0402, 0.6663], ["O", 0.3218, 0.0594, 0.6187], ["Ca", 0.0408, 0.9964, 0.7221], ["Ca", 0.9035, 0.8913, 0.7955], ["Ca", 0.213, 0.5421, 0.8925], ["O", 0.8858, 0.8878, 0.9817], ["O", 0.5424, 0.9843, 0.5588], ["O", 0.75, 0.3791, 0.8889], ["Ca", 0.0053, 0.3847, 0.531], ["Ca", 0.5389, 0.9886, 0.4945], ["Ca", 0.4273, 0.7144, 0.8512], ["O", 0.9028, 0.8422, 0.8622], ["O", 0.6303, 0.6339, 0.9812], ["Ca", 0.2605, 0.3073, 0.8497], ["O", 0.937, 0.5066, 0.7103], ["O", 0.4382, 0.8033, 0.5001], ["O", 0.76, 0.6987, 0.6679], ["O", 0.3862, 0.4209, 0.7439], ["Ca", 0.3573, 0.4157, 0.6794], ["O", 0.0657, 0.8083, 0.6954], ["O", 0.3903, 0.8724, 0.8127], ["Ca", 0.7407, 0.2697, 0.9426], ["Ca", 0.3306, 0.546, 0.5337], ["Ca", 0.7684, 0.3066, 0.5956], ["O", 0.106, 0.9477, 0.5652], ["Ca", 0.8606, 0.7179, 0.6135], ["O", 0.635, 0.6457, 0.8605], ["Ca", 0.9767, 0.2972, 0.692], ["Ca", 0.0963, 0.4729, 0.6148], ["O", 0.1208, 0.0547, 0.8863], ["O", 0.2522, 0.0689, 0.7262], ["Ca", 0.0666, 0.0216, 0.5041], ["O", 0.5719, 0.461, 0.6701], ["O", 0.1559, 0.3631, 0.6661], ["O", 0.9612, 0.2635, 0.9607], ["O", 0.1233, 0.6138, 0.3982]]}, "definitions": "The barrier for holes is the channel's valence edge less the insulator's, and that for electrons is the insulator's conduction edge less the channel's. By our own rule, the glass's valence edge passes over one filled level for every 20 anions, which in oxides usually puts it 0.2 to 0.7 eV under the highest, and with nitrogen can put it further. Its conduction edge passes over up to as many empty levels that are spread over fewer than ten atoms.", "run_times": ["r²SCAN and HSE06 on the channel's crystal in our DFT code (8 atoms): 120 s on 16 vCPUs (Intel Xeon).", "melt, quench and vibrations of the glass with PET-MAD, 6 runs (112 atoms): 1,870 to 2,284 s each on 4 vCPUs (AMD EPYC).", "r²SCAN relaxation of the glass in our DFT code, 6 runs (112 atoms): 133 to 741 s each on 16 vCPUs (AMD EPYC).", "levels of the glass in our DFT code, once with HSE06 and twice with dielectric-dependent PBE0, 6 runs (112 atoms): 326 to 710 s each on 16 vCPUs (AMD EPYC, Intel Xeon).", "melt and quench of the insulator on the channel with PET-MAD, 10 runs (230 atoms): 826 to 1,241 s each on 16 vCPUs (AMD EPYC, Intel Xeon).", "r²SCAN relaxation of the stack in our DFT code, 10 runs (230 atoms): 203 to 537 s each on 16 vCPUs (Intel Xeon)."]}